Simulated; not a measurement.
{"formula": "Ba5Sb4", "space_group": "Cmce", "property": "vacancy", "of": {"defect": "Ba vacancy", "site": ["Ba", "4a", 0, 0, 0], "charge": 0}, "method": {"name": "r²SCAN+rVV10 supercell, relaxed in a fixed cell", "program": "dft", "known_error": "In 25 pure metals the vacancy's energy was 0.3 eV from the measured one on average and up to 1.1 eV off, and five vacancies other than O's in compounds with a gap were 0.2 to 1.1 eV too low; no alloy or metallic compound was checked, and of magnetic compounds only two oxides, whose O vacancies were 0.3 and 0.9 eV too high."}, "notes": ["It is in a supercell of 72 atoms that repeats every 12.8 Å.", "In the compound the chemical potential of Ba is at most its element's, and wherever it is lower, the vacancy costs less by as much.", "This functional tends to spread holes that may really be localised, with a distortion and a deep level, and no starting structure was made to localise a single one.", "Only the neutral defect was calculated, though in a crystal with a gap a charged one may cost less.", "An element's sites are numbered in the order in which the structure lists them.", "The values leave out spin–orbit coupling."], "caution": "The crystal's structure or ground state is in some doubt; see the notes after the results.", "values": {"formation_energy_with_its_atom_put_in_its_element_eV": 3.19, "the_same_with_no_atom_moved_eV": 3.73, "element_as": "bcc Ba (space group Im-3m)", "change_of_net_moment_muB": null}, "structure": {"cell": {"a": 17.788, "b": 9.055, "c": 9.102}, "sites": [["Ba", "4a", 0, 0, 0], ["Ba", "16g", 0.1462, 0.1697, 0.3342], ["Sb", "8d", 0.1987, 0, 0], ["Sb", "8f", 0, 0.1129, 0.6127]], "relaxed_in": "r²SCAN+rVV10", "starting_structure": "a measured one from the Crystallography Open Database"}, "ground_state": {"method": "r²SCAN+rVV10", "program": "dft", "energy_above_hull_meV_per_atom": 0, "magnetic_order": "none"}, "notes_on_the_results": {"notes": ["Of the sites that DFT relaxed, the cheapest is Ba1.", "Relaxing moves the nearest atoms: 6 Sb by 0.10 to 0.22 Å outwards; 4 Ba by 0.20 Å inwards.", "It has a moment of 1.09 μB. This cell's electrons don't divide between the spins in whole numbers, as a lone defect's would, so its moment is unsure. The crystal's gap in r²SCAN+rVV10 is 0.45 eV, and the vacancy leaves 2.0 holes in the valence band or near it. Electrons or holes crowd the band of so small a cell, and an estimate of that, 0.28 eV, has been taken off the energy. Even so, the vacancy's energy can lie 0.5 eV from a lone one's.", "A learned potential (PET-OMat) gave DFT its first guesses, and found no other low minimum by pushing the atoms around this vacancy. Eight further starting structures for DFT had a new bond between two of the vacancy's anions. Those gave no clearly lower form. Also relaxed: Ba2 from its first guess, 0.38 eV higher (its largest move is Ba's 2.07 Å and its shortest new contact is Ba–Sb at 3.49 Å); Ba2 from a starting structure with bonded anions, 0.85 eV higher (its largest move is Sb's 1.16 Å and its shortest new contact is Sb–Sb at 3.03 Å); Ba2 from a starting structure with bonded anions, 1.18 eV higher (its largest move is Sb's 1.95 Å and its shortest new contact is Sb–Sb at 2.99 Å).", "The remaining notes are on the crystal's structure and ground state.", "In r²SCAN+rVV10, a gap as narrow as this crystal's is often half the real one, or less."]}, "run_times": {"this_property": ["The learned potential PET-OMat, relaxations of a supercell with a vacancy (71 atoms, 2 defect positions): 62 s on 16 vCPUs (AMD EPYC).", "r²SCAN+rVV10 relaxation in a fixed cell, 18 runs (4 k-points): from 47 s (71 atoms, 4 steps) to 5.5 min (71 atoms, 13 steps) on 16 vCPUs, summing to 41 min.", "r²SCAN+rVV10 single point, 29 runs: from 14 s (18 atoms, 64 k-points) to 4.7 min (71 atoms, 4 k-points, spin-polarised) on 16 vCPUs, summing to 54 min.", "Together these used 26 vCPU-hours.", "Its runs, timed or not, include those on the perfect crystal, but not any shared ones behind its element's energy."]}}